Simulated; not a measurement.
{"material": "amorphous SiO₂/largely crystalline HfO₂ with an oxide layer of 75% Sn and 25% Tm", "family": "dipole layers between amorphous silica and largely crystalline hafnia", "design": {"dopant": "Sn", "codopant": "Tm", "share": 25}, "added_cations_1e14_per_cm2": {"Sn": 5.44, "Tm": 1.81}, "method": "Learned potentials made this structure. NEP89 quenched the two films, and PET-MAD relaxed them, and then, with every mass set to 25 u, melted the middle of the stack at 5000 K, held it at 3200 K for 4.5 ps, cooled it to 1400 K in 9 ps and then to 100 K, and relaxed it. r²SCAN in our DFT code at 500 eV (PAW, Γ point, dipole correction) then relaxed it for up to 12 steps, towards 0.12 eV/Å. Atoms tagged 0 stayed where the potentials put them, and those tagged 2 moved as one body. The undoped stacks' and crystalline oxides' values were calculated beforehand in our DFT code, with the same PAW files. A threshold shift is the vacuum step of a blank, which is the same stack with a layer of HfO₂, less this stack's. The learned potential is poor for open 4f shells, so it melted Lu in place of Tm, and only the DFT relaxation tells the two apart. There Tm is trivalent, with its 4f electrons held in the core, so their levels are left out of the gap.", "check_against_measurements": "This method missed its check: for six elements, differences between mean shifts were 0.32 V off, where 0.25 was allowed and predicting no change gives 0.44. That supports a large change's direction, and not its size. The other quantities are unchecked. No measured shift was compared for Sn. No measured shift was compared for Tm.", "limits": "There is no silicon channel, gate metal or fixed charge, and the layer was put at the interface by hand. The potentials have no explicit long-range electrostatics. PET-MAD's energies favour large dipoles more than r²SCAN's do, so it probably exaggerates differences between layers. The slab's free faces can set its gap. The melt's height is fixed by an assumed volume for each oxide, which the added thickness mostly repeats.", "note": "This is one small glass. Its step scatters from glass to glass by 0.6 to 1.2 V, depending on the layer, so only the mean of many is a prediction. A state's shares are as our DFT code divides it among the atoms, and another division would give other shares.", "caution": "Some of these results are doubtful; see the notes after them.", "zero_of_the_shifts": "The blank only adds HfO₂ to HfO₂, which should shift nothing, yet its vacuum step lies 0.26 ± 0.05 V from that of the stack with no layer, for an unknown cause. So the zero of these shifts is unsure by about that much, and those from the blank were mostly more negative than the measured ones. This layer's mean shift is negative from the blank and positive from the stack with no layer, so the calculation doesn't show which way it moves a threshold.", "threshold_shift_of_all_cells_V": {"mean": -0.07, "standard_error": 0.075, "cells": 117, "mean_from_the_stack_with_no_layer": 0.19}, "r2SCAN": {"vacuum_step_hafnia_less_silica_eV": -1.249, "slab_gap_eV": 2.613, "highest_filled_state_shares": {"O": 0.95, "Si": 0.0, "Hf": 0.05, "Tm": 0.0, "Sn": 0.0}, "lowest_empty_state_shares": {"O": 0.57, "Si": 0.05, "Hf": 0.02, "Tm": 0.01, "Sn": 0.34}, "threshold_shift_V": -0.426, "largest_force_left_eV_per_angstrom": 0.09, "dopants": {"Sn": {"effective_coordination_number": 5.28, "oxygen_bond_angstrom": 2.046, "share_of_its_oxygens_on_Si": 0.44, "share_of_its_oxygens_on_Hf": 0.52}, "Tm": {"effective_coordination_number": 4.9, "oxygen_bond_angstrom": 2.193, "share_of_its_oxygens_on_Si": 0.22, "share_of_its_oxygens_on_Hf": 0.56}}, "Si_O_Si_bridges": 41, "oxygens_on_one_Si": 14, "O_O_bonds": 0}, "structure_from_the_learned_potentials": {"cell_angstrom": [10.5, 10.5, 30.0], "elements": "O O O Si O O O Si Si Si O O O O Si O O O O O O O O O O Si Si O O O Si Si O Si O O Si O O O Si Si Si O Si O O Si O O O O O O O O Si O Si O O Si Si O Si O Si Si O Si O O O Hf O O Hf O O Hf O O O Hf O O Hf Hf Hf O O Hf Hf O O O Hf Hf O O O O O O O Hf O Hf Hf Hf O O O O O O O Hf O O Hf O O Hf O Hf O O O Hf Hf O Hf O O O O O O O O Hf Hf O O Tm O O O Sn O Sn O O O O O Tm O O Sn Sn O Sn O Sn O", "tags": "10011101101011011000001010011010111000100000101001110010001011000011011122122111111212222111221121222212211112121222111122112111111121211222212111111111111111111111111", "positions_angstrom": [[7.672, 7.633, 11.631], [8.244, 7.063, 5.453], [1.873, 1.411, 7.272], [0.695, 7.381, 13.219], [3.634, 3.972, 11.023], [2.357, 6.131, 10.405], [1.326, 9.439, 7.541], [7.248, 6.134, 11.257], [10.107, 2.773, 9.884], [7.905, 9.722, 8.748], [7.56, 2.694, 15.305], [9.821, 8.393, 6.731], [6.016, 9.487, 12.433], [1.765, 0.693, 14.86], [4.308, 3.884, 6.662], [1.922, 0.356, 12.198], [5.78, 3.406, 10.421], [9.495, 9.501, 9.078], [7.973, 9.884, 5.538], [5.726, 4.216, 5.938], [7.394, 2.097, 5.805], [3.8, 10.243, 7.766], [10.212, 1.34, 13.29], [7.485, 3.846, 7.855], [7.492, 5.922, 9.664], [7.238, 3.66, 6.242], [0.405, 1.994, 7.022], [1.053, 3.167, 10.505], [7.956, 5.013, 12.183], [1.698, 5.361, 8.008], [4.743, 8.926, 13.222], [2.68, 9.256, 8.389], [0.985, 8.35, 11.897], [2.182, 9.373, 11.561], [9.426, 1.635, 10.778], [7.784, 0.582, 7.868], [1.443, 4.853, 6.478], [3.001, 4.612, 5.967], [7.72, 2.064, 12.669], [8.394, 4.509, 5.463], [8.338, 4.94, 8.713], [3.43, 1.327, 7.662], [1.965, 6.646, 8.947], [0.536, 7.417, 9.004], [7.353, 9.217, 11.608], [4.382, 4.26, 8.265], [9.301, 4.163, 9.75], [0.031, 8.687, 8.134], [7.431, 8.528, 7.71], [2.382, 9.607, 9.958], [3.56, 8.756, 12.165], [5.19, 7.578, 14.12], [0.649, 3.451, 6.385], [0.347, 5.81, 5.674], [7.045, 9.716, 10.085], [4.195, 2.248, 6.574], [9.213, 5.822, 5.99], [9.158, 5.789, 7.616], [5.171, 4.369, 11.626], [9.852, 1.128, 6.141], [5.387, 3.973, 13.161], [1.324, 1.234, 13.418], [8.248, 0.815, 6.314], [3.086, 7.684, 8.329], [8.273, 8.459, 6.295], [10.147, 2.132, 8.417], [2.536, 3.381, 14.787], [4.378, 3.319, 9.577], [3.798, 1.894, 9.134], [8.973, 1.158, 12.253], [4.448, 9.967, 14.453], [5.605, 5.909, 11.431], [9.162, 1.059, 22.271], [5.239, 9.896, 22.972], [10.443, 6.517, 16.364], [3.965, 2.753, 24.169], [5.438, 6.216, 22.659], [4.405, 8.131, 19.207], [9.55, 7.91, 21.893], [2.304, 4.345, 20.398], [1.681, 6.328, 20.955], [9.2, 5.953, 19.983], [7.35, 9.547, 15.456], [2.858, 7.779, 23.916], [0.022, 9.302, 16.528], [1.07, 4.429, 22.476], [5.332, 2.683, 22.629], [7.792, 1.016, 23.807], [0.401, 6.426, 22.459], [9.086, 7.922, 18.235], [1.33, 2.459, 20.88], [7.25, 4.214, 16.801], [2.618, 4.432, 23.779], [3.419, 9.734, 24.364], [8.872, 3.91, 21.933], [7.429, 6.696, 21.685], [10.5, 2.627, 22.736], [5.907, 9.555, 18.916], [6.038, 8.165, 23.461], [6.887, 6.004, 24.156], [3.825, 4.336, 22.134], [6.353, 4.402, 22.252], [3.336, 5.628, 19.165], [8.752, 9.538, 23.77], [1.164, 8.374, 23.006], [10.338, 6.042, 18.24], [5.584, 5.924, 20.426], [4.786, 5.679, 15.084], [7.366, 4.836, 20.448], [8.013, 7.638, 23.331], [6.837, 8.982, 20.524], [9.161, 2.686, 24.289], [0.664, 5.763, 12.749], [1.487, 2.762, 24.341], [1.589, 6.188, 24.22], [1.142, 0.77, 22.801], [6.954, 5.24, 15.01], [8.496, 7.939, 20.134], [5.203, 4.776, 16.859], [0.776, 1.116, 18.546], [10.25, 9.866, 22.208], [3.892, 7.806, 22.258], [9.333, 1.359, 16.945], [2.424, 1.109, 19.803], [6.176, 0.073, 24.547], [5.088, 6.255, 18.446], [1.361, 7.422, 18.493], [7.73, 10.345, 18.216], [6.23, 7.95, 17.528], [2.63, 7.826, 19.974], [0.228, 2.841, 17.422], [2.082, 9.703, 20.356], [7.924, 4.33, 23.654], [3.617, 2.885, 19.992], [6.456, 0.955, 22.242], [6.595, 2.45, 17.549], [3.278, 1.711, 17.855], [6.686, 2.769, 24.137], [9.317, 6.062, 23.667], [3.842, 0.957, 22.293], [4.043, 6.044, 24.178], [9.802, 10.164, 18.158], [2.718, 1.153, 23.94], [9.24, 4.222, 17.385], [1.896, 7.626, 14.256], [1.769, 7.911, 16.289], [4.702, 0.471, 19.65], [7.05, 5.362, 18.474], [5.441, 0.224, 16.867], [3.425, 0.747, 16.048], [6.363, 3.063, 20.193], [5.112, 2.278, 18.846], [3.264, 9.407, 16.75], [1.897, 2.848, 13.31], [1.34, 3.308, 15.89], [3.83, 2.492, 15.201], [4.055, 6.983, 16.407], [9.019, 8.043, 15.713], [3.085, 4.873, 14.489], [8.563, 10.095, 12.202], [7.389, 0.872, 16.384], [5.23, 8.795, 15.986], [0.939, 4.285, 18.777], [7.368, 3.742, 13.6], [9.76, 7.729, 13.843], [1.69, 4.667, 11.557], [9.733, 9.662, 20.211]]}, "structure_after_r2SCAN": {"cell_angstrom": [10.5, 10.5, 30.0], "elements": "O O O Si O O O Si Si Si O O O O Si O O O O O O O O O O Si Si O O O Si Si O Si O O Si O O O Si Si Si O Si O O Si O O O O O O O O Si O Si O O Si Si O Si O Si Si O Si O O O Hf O O Hf O O Hf O O O Hf O O Hf Hf Hf O O Hf Hf O O O Hf Hf O O O O O O O Hf O Hf Hf Hf O O O O O O O Hf O O Hf O O Hf O Hf O O O Hf Hf O Hf O O O O O O O O Hf Hf O O Tm O O O Sn O Sn O O O O O Tm O O Sn Sn O Sn O Sn O", "tags": "10011101101011011000001010011010111000100000101001110010001011000011011122122111111212222111221121222212211112121222111122112111111121211222212111111111111111111111111", "positions_angstrom": [[7.628, 7.687, 11.617], [8.244, 7.063, 5.453], [1.873, 1.411, 7.272], [0.686, 7.43, 13.18], [3.639, 3.982, 11.006], [2.353, 6.129, 10.405], [1.326, 9.439, 7.541], [7.236, 6.18, 11.236], [10.12, 2.793, 9.875], [7.905, 9.722, 8.748], [7.449, 2.764, 15.289], [9.821, 8.393, 6.731], [6.022, 9.591, 12.427], [1.751, 0.806, 14.836], [4.308, 3.884, 6.662], [1.904, 0.429, 12.169], [5.792, 3.415, 10.397], [9.495, 9.501, 9.078], [7.973, 9.884, 5.538], [5.726, 4.216, 5.938], [7.394, 2.097, 5.805], [3.8, 10.243, 7.766], [10.2, 1.408, 13.286], [7.485, 3.846, 7.855], [7.504, 5.948, 9.652], [7.238, 3.66, 6.242], [0.405, 1.994, 7.022], [1.066, 3.208, 10.479], [7.947, 5.079, 12.182], [1.698, 5.361, 8.008], [4.739, 9.034, 13.196], [2.68, 9.256, 8.389], [0.99, 8.406, 11.87], [2.174, 9.442, 11.541], [9.442, 1.666, 10.779], [7.784, 0.582, 7.868], [1.443, 4.853, 6.478], [3.001, 4.612, 5.967], [7.726, 2.139, 12.659], [8.394, 4.509, 5.463], [8.338, 4.94, 8.713], [3.43, 1.327, 7.662], [1.965, 6.646, 8.947], [0.536, 7.417, 9.004], [7.346, 9.275, 11.602], [4.382, 4.26, 8.265], [9.302, 4.174, 9.748], [0.031, 8.687, 8.134], [7.431, 8.528, 7.71], [2.37, 9.652, 9.94], [3.569, 8.856, 12.129], [5.18, 7.682, 14.088], [0.649, 3.451, 6.385], [0.347, 5.81, 5.674], [7.038, 9.752, 10.077], [4.195, 2.248, 6.574], [9.213, 5.822, 5.99], [9.158, 5.789, 7.616], [5.178, 4.384, 11.59], [9.852, 1.128, 6.141], [5.378, 3.994, 13.125], [1.312, 1.313, 13.385], [8.248, 0.815, 6.314], [3.086, 7.684, 8.329], [8.273, 8.459, 6.295], [10.147, 2.132, 8.417], [2.517, 3.482, 14.737], [4.381, 3.316, 9.573], [3.798, 1.894, 9.134], [8.967, 1.215, 12.248], [4.427, 10.074, 14.418], [5.595, 5.929, 11.39], [9.04, 1.182, 22.211], [5.116, 10.019, 22.912], [10.42, 6.624, 16.317], [3.842, 2.876, 24.109], [5.315, 6.339, 22.599], [4.318, 8.244, 19.15], [9.43, 8.041, 21.841], [2.209, 4.46, 20.356], [1.605, 6.444, 20.923], [9.13, 6.065, 19.945], [7.291, 9.657, 15.427], [2.736, 7.902, 23.856], [-0.023, 9.412, 16.471], [0.948, 4.552, 22.416], [5.209, 2.806, 22.569], [7.669, 1.139, 23.747], [0.278, 6.548, 22.399], [9.032, 8.012, 18.167], [1.22, 2.582, 20.825], [7.178, 4.306, 16.781], [2.495, 4.555, 23.718], [3.296, 9.857, 24.304], [8.755, 4.032, 21.872], [7.331, 6.802, 21.622], [10.377, 2.75, 22.676], [5.822, 9.667, 18.87], [5.915, 8.288, 23.401], [6.764, 6.127, 24.096], [3.702, 4.459, 22.073], [6.23, 4.525, 22.192], [3.245, 5.709, 19.095], [8.63, 9.66, 23.709], [1.041, 8.497, 22.946], [10.279, 6.157, 18.192], [5.476, 6.056, 20.377], [4.751, 5.782, 15.034], [7.272, 4.954, 20.414], [7.89, 7.761, 23.27], [6.755, 9.086, 20.465], [9.038, 2.809, 24.228], [0.638, 5.811, 12.707], [1.364, 2.885, 24.281], [1.466, 6.311, 24.16], [1.02, 0.893, 22.74], [6.918, 5.323, 14.973], [8.414, 8.045, 20.062], [5.133, 4.886, 16.799], [0.708, 1.242, 18.486], [10.127, 9.989, 22.147], [3.769, 7.929, 22.197], [9.265, 1.48, 16.908], [2.333, 1.236, 19.76], [6.053, 0.196, 24.487], [4.992, 6.354, 18.415], [1.3, 7.54, 18.466], [7.672, 10.432, 18.175], [6.162, 8.044, 17.483], [2.559, 7.953, 19.96], [0.171, 2.966, 17.355], [2.012, 9.827, 20.312], [7.802, 4.453, 23.594], [3.528, 2.99, 19.971], [6.333, 1.078, 22.182], [6.548, 2.55, 17.555], [3.222, 1.831, 17.812], [6.563, 2.892, 24.077], [9.194, 6.185, 23.606], [3.719, 1.08, 22.233], [3.92, 6.167, 24.118], [9.753, 10.279, 18.096], [2.595, 1.276, 23.88], [9.176, 4.342, 17.305], [1.884, 7.678, 14.219], [1.736, 8.004, 16.26], [4.639, 0.579, 19.616], [6.961, 5.454, 18.444], [5.388, 0.334, 16.833], [3.405, 0.864, 16.017], [6.258, 3.178, 20.177], [5.029, 2.394, 18.824], [3.229, 9.524, 16.706], [1.872, 2.937, 13.261], [1.321, 3.443, 15.838], [3.808, 2.596, 15.15], [3.986, 7.092, 16.342], [8.967, 8.13, 15.656], [3.081, 4.958, 14.381], [8.558, 10.152, 12.192], [7.33, 0.969, 16.37], [5.173, 8.893, 15.951], [0.859, 4.384, 18.716], [7.342, 3.811, 13.585], [9.748, 7.787, 13.793], [1.702, 4.676, 11.579], [9.655, 9.767, 20.139]]}, "notes_on_the_results": {"known_limit": "Where our DFT code holds a lanthanide's 4f shell in the core, it uses pslibrary's PAW files with an added f projector. That projector was set by agreement with VASP, so a repeat in VASP isn't wholly independent. "}, "run_times": ["melt and quench of 2 cells with the learned potential PET-MAD, 64 runs (167 atoms): 2,134 to 5,450 s each on 4 vCPUs (AMD EPYC, Intel Xeon).", "r²SCAN relaxation in our DFT code, 127 runs (167 atoms): 148 to 1,973 s each on 16 vCPUs (AMD EPYC, Intel Xeon).", "HSE06 single point in our DFT code, 4 runs (167 atoms): 492 to 807 s each on 16 vCPUs (AMD EPYC)."]}